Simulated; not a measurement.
{"material": "amorphous SiO₂/largely crystalline HfO₂ with an oxide layer of 50% La and 50% U", "family": "dipole layers between amorphous silica and largely crystalline hafnia", "design": {"dopant": "U", "codopant": "La", "share": 50}, "added_cations_1e14_per_cm2": {"La": 3.63, "U": 3.63}, "method": "Learned potentials made this structure. NEP89 quenched the two films, and PET-MAD relaxed them, and then, with every mass set to 25 u, melted the middle of the stack at 5000 K, held it at 3200 K for 4.5 ps, cooled it to 1400 K in 9 ps and then to 100 K, and relaxed it. r²SCAN at 500 eV (PAW, Γ point, dipole correction) then relaxed it for up to 12 steps, towards 0.12 eV/Å. Atoms tagged 0 stayed where the potentials put them, and those tagged 2 moved as one body. The undoped stacks' and crystalline oxides' values were calculated beforehand in the DFT code, with the same PAW files. A threshold shift is the vacuum step of a blank, which is the same stack with a layer of HfO₂, less this stack's.", "check_against_measurements": "This method missed its check: for six elements, differences between mean shifts were 0.32 V off, where 0.25 was allowed and predicting no change gives 0.44. That supports a large change's direction, and not its size. The other quantities are unchecked. No measured shift was compared for U.", "limits": "There is no silicon channel, gate metal or fixed charge, and the layer was put at the interface by hand. The potentials have no explicit long-range electrostatics. PET-MAD's energies favour large dipoles more than r²SCAN's do, so it probably exaggerates differences between layers. The slab's free faces can set its gap. The melt's height is fixed by an assumed volume for each oxide, which the added thickness mostly repeats.", "note": "This is one small glass. Its step scatters from glass to glass by 0.6 to 1.2 V, depending on the layer, so only the mean of many is a prediction. A state's shares are as the DFT code divides it among the atoms, and another division would give other shares.", "zero_of_the_shifts": "The blank only adds HfO₂ to HfO₂, which should shift nothing, yet its vacuum step lies 0.26 ± 0.05 V from that of the stack with no layer, for an unknown cause. So the zero of these shifts is unsure by about that much, and those from the blank were mostly more negative than the measured ones.", "threshold_shift_of_all_cells_V": {"mean": -0.339, "standard_error": 0.064, "cells": 125, "mean_from_the_stack_with_no_layer": -0.081}, "r2SCAN": {"vacuum_step_hafnia_less_silica_eV": -0.43, "slab_gap_eV": 1.111, "highest_filled_state_shares": {"Si": 0.0, "O": 0.95, "Hf": 0.05, "La": 0.0, "U": 0.0}, "lowest_empty_state_shares": {"Si": 0.0, "O": 0.1, "Hf": 0.0, "La": 0.0, "U": 0.89}, "threshold_shift_V": -0.975, "largest_force_left_eV_per_angstrom": 0.087, "dopants": {"La": {"effective_coordination_number": 5.19, "oxygen_bond_angstrom": 2.396, "share_of_its_oxygens_on_Si": 0.4, "share_of_its_oxygens_on_Hf": 0.5}, "U": {"effective_coordination_number": 4.04, "oxygen_bond_angstrom": 1.98, "share_of_its_oxygens_on_Si": 0.0, "share_of_its_oxygens_on_Hf": 0.76}}, "Si_O_Si_bridges": 43, "oxygens_on_one_Si": 10, "O_O_bonds": 0}, "structure_from_the_learned_potentials": {"cell_angstrom": [10.5, 10.5, 30.0], "elements": "Si O Si O O Si Si O Si O O O O Si O Si O O O O Si O Si O O Si Si Si O O O O Si O O Si O O O Si O O O Si O Si O O O O O O O Si Si O O O O O O O Si Si Si O Si O O Si O O O Hf O O O Hf Hf O Hf O O O O O O O O O O Hf O O O Hf O O O Hf O O O O O Hf O O O Hf O Hf O Hf Hf O Hf O O O O O Hf Hf O Hf Hf O O O Hf O Hf Hf O O Hf O O O Hf O Hf Hf O O O La O O O La O U O O U O O La O O La O O U O O U O", "tags": "00001100011011111111101000011110101011010100110101001100111000000000110012211121221212212221111111212211222122122122121112221111221221122122211111111111111111111111111111", "positions_angstrom": [[4.75, 7.036, 8.668], [2.42, 5.132, 5.922], [0.911, 1.338, 6.187], [9.968, 1.146, 5.418], [8.404, 0.865, 12.044], [7.222, 5.521, 9.332], [4.015, 5.354, 6.3], [6.361, 6.863, 8.878], [9.177, 10.267, 5.851], [10.146, 8.251, 9.676], [5.963, 10.278, 11.699], [8.077, 5.046, 8.021], [3.116, 4.694, 10.253], [4.586, 0.56, 11.239], [6.247, 4.421, 9.971], [9.646, 8.515, 11.168], [0.613, 3.943, 10.333], [9.819, 7.15, 12.017], [4.627, 0.985, 9.65], [2.126, 8.696, 9.55], [1.752, 4.698, 9.433], [4.184, 5.686, 7.909], [3.075, 8.403, 10.829], [8.884, 2.545, 8.133], [4.571, 6.675, 5.512], [6.017, 2.934, 6.275], [1.333, 4.062, 6.516], [7.397, 0.012, 11.021], [2.439, 7.751, 12.152], [6.567, 7.194, 15.291], [3.439, 9.921, 11.38], [9.097, 10.41, 7.491], [0.526, 3.715, 11.94], [2.568, 8.235, 5.531], [4.525, 1.823, 12.216], [8.727, 3.839, 7.16], [10.488, 9.825, 11.911], [7.158, 0.909, 9.686], [7.56, 3.459, 6.07], [8.809, 5.849, 12.038], [10.188, 4.301, 6.523], [7.593, 5.928, 13.096], [1.618, 2.688, 5.681], [0.97, 7.788, 8.884], [1.258, 6.221, 9.097], [9.978, 0.861, 11.512], [4.386, 8.223, 7.608], [0.271, 2.072, 12.172], [6.209, 0.022, 7.527], [9.902, 0.835, 9.924], [0.701, 8.116, 7.349], [10.209, 9.089, 5.331], [1.679, 4.813, 15.541], [6.876, 3.87, 16.643], [6.171, 10.5, 5.897], [0.667, 1.459, 7.787], [8.277, 5.886, 10.511], [5.025, 5.664, 13.513], [4.235, 7.453, 10.168], [5.818, 1.536, 5.436], [7.659, 10.104, 5.321], [1.819, 3.884, 8.038], [4.148, 8.184, 5.985], [5.887, 1.155, 8.637], [1.2, 8.951, 6.045], [4.926, 4.071, 5.883], [9.696, 1.158, 8.377], [5.078, 9.391, 5.396], [1.845, 4.161, 12.715], [6.46, 5.933, 14.308], [1.77, 10.483, 6.057], [5.759, 2.565, 7.846], [0.549, 9.289, 18.512], [4.182, 2.464, 24.254], [0.182, 9.467, 22.666], [2.047, 7.03, 17.489], [0.397, 2.509, 16.627], [4.363, 2.865, 17.811], [6.848, 7.714, 23.152], [2.636, 1.368, 18.176], [4.185, 5.962, 24.253], [3.039, 0.714, 24.676], [7.753, 2.416, 19.623], [5.481, 7.712, 24.624], [2.637, 0.899, 14.174], [0.184, 5.966, 22.666], [5.433, 9.466, 22.668], [8.154, 5.962, 19.521], [0.23, 4.214, 24.621], [7.958, 2.464, 22.863], [7.961, 5.964, 22.861], [9.361, 2.508, 20.859], [2.426, 3.989, 18.099], [1.594, 0.778, 20.945], [4.053, 3.046, 19.904], [1.876, 1.358, 16.206], [1.525, 7.817, 14.818], [9.337, 8.172, 20.576], [8.289, 4.214, 24.674], [9.892, 6.164, 20.717], [5.43, 2.465, 22.667], [3.041, 7.715, 24.675], [9.318, 0.31, 20.541], [1.365, 7.683, 20.961], [0.179, 2.463, 22.663], [9.434, 2.463, 24.251], [3.038, 4.214, 24.679], [4.104, 9.178, 14.109], [5.48, 4.213, 24.623], [9.437, 9.463, 24.254], [5.176, 1.213, 18.734], [9.434, 5.963, 24.251], [0.232, 0.715, 24.623], [3.873, 10.174, 18.12], [1.597, 4.214, 23.15], [2.711, 9.465, 22.864], [6.895, 8.637, 16.731], [5.433, 5.963, 22.666], [10.201, 6.481, 16.676], [6.701, 7.784, 20.962], [9.226, 4.373, 21.211], [8.291, 0.716, 24.678], [4.184, 9.464, 24.253], [6.847, 0.714, 23.153], [8.397, 3.813, 17.105], [7.702, 9.451, 20.33], [0.579, 8.44, 16.73], [0.634, 5.793, 19.215], [2.708, 2.465, 22.865], [2.712, 5.963, 22.864], [2.035, 2.609, 20.002], [5.481, 0.716, 24.625], [1.597, 0.713, 23.149], [2.548, 7.025, 19.422], [2.46, 9.846, 16.559], [7.959, 9.464, 22.87], [1.599, 7.714, 23.15], [1.597, 4.119, 21.092], [8.29, 7.711, 24.678], [0.232, 7.715, 24.622], [6.847, 4.214, 23.15], [6.642, 0.563, 21.1], [0.426, 9.578, 20.477], [5.893, 2.316, 20.473], [6.656, 4.572, 15.196], [5.805, 4.397, 17.842], [3.639, 2.328, 16.001], [5.195, 0.944, 14.781], [4.241, 6.04, 19.777], [0.076, 2.555, 19.307], [9.049, 9.031, 16.39], [4.753, 4.109, 11.532], [7.517, 9.756, 18.422], [0.836, 4.982, 17.251], [0.535, 10.259, 15.165], [6.927, 9.964, 14.981], [6.24, 6.012, 19.694], [5.188, 9.725, 16.74], [8.938, 8.562, 13.757], [8.879, 1.641, 17.68], [9.695, 4.537, 12.416], [8.768, 1.398, 15.126], [2.683, 5.953, 13.796], [6.222, 7.32, 18.15], [6.223, 2.355, 16.511], [2.259, 9.486, 14.004], [3.417, 8.783, 19.376], [6.42, 4.251, 20.966], [8.903, 10.188, 14.477], [8.133, 9.08, 10.925]]}, "structure_after_r2SCAN": {"cell_angstrom": [10.5, 10.5, 30.0], "elements": "Si O Si O O Si Si O Si O O O O Si O Si O O O O Si O Si O O Si Si Si O O O O Si O O Si O O O Si O O O Si O Si O O O O O O O Si Si O O O O O O O Si Si Si O Si O O Si O O O Hf O O O Hf Hf O Hf O O O O O O O O O O Hf O O O Hf O O O Hf O O O O O Hf O O O Hf O Hf O Hf Hf O Hf O O O O O Hf Hf O Hf Hf O O O Hf O Hf Hf O O Hf O O O Hf O Hf Hf O O O La O O O La O U O O U O O La O O La O O U O O U O", "tags": "00001100011011111111101000011110101011010100110101001100111000000000110012211121221212212221111111212211222122122122121112221111221221122122211111111111111111111111111111", "positions_angstrom": [[4.75, 7.036, 8.668], [2.42, 5.132, 5.922], [0.911, 1.338, 6.187], [9.968, 1.146, 5.418], [8.321, 0.871, 11.981], [7.206, 5.517, 9.325], [4.015, 5.354, 6.3], [6.361, 6.863, 8.878], [9.177, 10.267, 5.851], [10.168, 8.158, 9.746], [5.938, 10.25, 11.631], [8.077, 5.046, 8.021], [3.054, 4.655, 10.26], [4.543, 0.517, 11.219], [6.238, 4.414, 9.964], [9.558, 8.491, 11.177], [0.512, 4.004, 10.314], [9.63, 7.19, 12.138], [4.621, 0.99, 9.647], [2.122, 8.731, 9.493], [1.705, 4.697, 9.43], [4.184, 5.686, 7.909], [3.01, 8.383, 10.805], [8.884, 2.545, 8.133], [4.571, 6.675, 5.512], [6.017, 2.934, 6.275], [1.333, 4.062, 6.516], [7.356, -0.004, 10.937], [2.219, 7.737, 12.052], [6.137, 7.248, 15.164], [3.41, 9.88, 11.366], [9.097, 10.41, 7.491], [0.38, 3.765, 11.916], [2.568, 8.235, 5.531], [4.421, 1.747, 12.242], [8.727, 3.839, 7.16], [10.397, 9.823, 11.91], [7.163, 0.953, 9.653], [7.56, 3.459, 6.07], [8.637, 5.871, 12.079], [10.188, 4.301, 6.523], [7.356, 5.887, 13.079], [1.618, 2.688, 5.681], [0.97, 7.788, 8.884], [1.29, 6.226, 9.061], [9.908, 0.87, 11.496], [4.386, 8.223, 7.608], [0.144, 2.12, 12.141], [6.209, 0.022, 7.527], [9.898, 0.815, 9.915], [0.701, 8.116, 7.349], [10.209, 9.089, 5.331], [0.95, 4.982, 15.403], [6.208, 3.972, 16.572], [6.171, 10.5, 5.897], [0.667, 1.459, 7.787], [8.223, 5.933, 10.521], [4.718, 5.78, 13.304], [4.192, 7.44, 10.161], [5.818, 1.536, 5.436], [7.659, 10.104, 5.321], [1.819, 3.884, 8.038], [4.148, 8.184, 5.985], [5.887, 1.155, 8.637], [1.2, 8.951, 6.045], [4.926, 4.071, 5.883], [9.696, 1.158, 8.377], [5.078, 9.391, 5.396], [1.687, 4.233, 12.706], [6.107, 5.993, 14.183], [1.77, 10.483, 6.057], [5.759, 2.565, 7.846], [-0.186, 9.288, 18.353], [3.336, 2.583, 24.071], [-0.664, 9.587, 22.483], [1.295, 7.079, 17.289], [-0.324, 2.602, 16.42], [3.584, 3.021, 17.67], [6.002, 7.833, 22.968], [1.839, 1.464, 17.975], [3.338, 6.082, 24.07], [2.193, 0.834, 24.493], [6.942, 2.52, 19.479], [4.635, 7.832, 24.441], [2.14, 0.928, 14.013], [-0.662, 6.085, 22.482], [4.586, 9.586, 22.484], [7.322, 6.127, 19.34], [-0.617, 4.333, 24.438], [7.112, 2.583, 22.679], [7.114, 6.084, 22.678], [8.557, 2.655, 20.697], [1.612, 4.099, 17.946], [0.764, 0.891, 20.753], [3.236, 3.154, 19.734], [1.162, 1.482, 16.013], [0.912, 7.887, 14.626], [8.519, 8.288, 20.433], [7.442, 4.333, 24.49], [9.082, 6.283, 20.533], [4.583, 2.584, 22.484], [2.194, 7.834, 24.492], [8.53, 0.426, 20.276], [0.539, 7.766, 20.776], [-0.667, 2.582, 22.48], [8.588, 2.582, 24.067], [2.192, 4.334, 24.495], [3.457, 9.153, 14.148], [4.634, 4.332, 24.44], [8.59, 9.582, 24.071], [4.369, 1.328, 18.57], [8.587, 6.082, 24.068], [-0.614, 0.834, 24.44], [3.096, 10.272, 17.968], [0.751, 4.334, 22.967], [1.864, 9.584, 22.68], [6.187, 8.729, 16.604], [4.586, 6.083, 22.483], [9.459, 6.581, 16.395], [5.859, 7.917, 20.765], [8.383, 4.51, 21.019], [7.444, 0.835, 24.495], [3.338, 9.584, 24.069], [6.001, 0.833, 22.969], [7.719, 3.93, 17.076], [6.91, 9.574, 20.182], [-0.121, 8.477, 16.562], [-0.225, 5.904, 18.976], [1.861, 2.584, 22.682], [1.865, 6.082, 22.681], [1.221, 2.737, 19.829], [4.634, 0.835, 24.442], [0.75, 0.833, 22.966], [1.73, 7.115, 19.241], [1.708, 9.93, 16.372], [7.113, 9.584, 22.687], [0.753, 7.833, 22.966], [0.742, 4.25, 20.894], [7.444, 7.831, 24.494], [-0.615, 7.835, 24.439], [6.0, 4.333, 22.966], [5.832, 0.669, 20.916], [-0.373, 9.676, 20.311], [5.081, 2.425, 20.311], [6.099, 4.627, 15.09], [5.062, 4.536, 17.685], [2.906, 2.5, 15.85], [4.568, 1.04, 14.749], [3.408, 6.13, 19.58], [-0.735, 2.694, 19.126], [8.388, 9.163, 16.212], [4.702, 4.088, 11.504], [6.791, 9.846, 18.251], [-0.014, 5.021, 17.051], [-0.118, 10.414, 14.87], [6.231, 9.995, 14.871], [5.417, 6.145, 19.545], [4.455, 9.808, 16.64], [8.264, 8.764, 13.454], [8.118, 1.68, 17.589], [9.534, 4.552, 12.415], [7.971, 1.492, 15.071], [2.374, 6.052, 13.816], [5.385, 7.408, 17.96], [5.542, 2.467, 16.44], [1.646, 9.55, 13.88], [2.612, 8.867, 19.191], [5.597, 4.371, 20.777], [8.202, 10.317, 14.333], [8.105, 9.097, 10.752]]}, "run_times": ["melt and quench of 2 cells with the learned potential PET-MAD, 64 runs (170 atoms): 2,102 to 7,234 s each on 4 vCPUs (AMD EPYC, Intel Xeon).", "r²SCAN relaxation, 128 runs (170 atoms): 391 to 4,549 s each on 16 vCPUs (AMD EPYC, Intel Xeon).", "HSE06 single point, 4 runs (170 atoms): 601 to 2,364 s each on 16 vCPUs (AMD EPYC, Intel Xeon)."]}